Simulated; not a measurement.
{"material": "amorphous Si₉₁Mg₉ oxynitride with 14% N", "family": "silicate glasses and oxynitrides", "design": {"base": "Si", "second": "Mg", "second_percent": 9, "third": null, "third_percent": 0, "fourth": null, "fourth_percent": 0, "nitrogen": 14}, "nominal_atomic_percent": {"Mg": 3.23, "N": 8.97, "O": 55.12, "Si": 32.67}, "method": "One cell of this glass, which learned potentials quenched from the melt and DFT then relaxed. One cell's values scatter about the glass's. Springs kept the hot anions from pairing. So fast a quench leaves more disorder than a real glass has, and the composition may really crystallise or unmix. VASP then calculated the cells in r²SCAN+rVV10 at one k-point, without spin. A cell counts as relaxed if no force is over 0.15 eV/Å. A learned potential proposes how the ions follow a strain or a field, and directions in which it slides are pinned. That can leave one cell's modulus a fifth too high. The moduli are Voigt's averages, an upper bound. Neighbours are counted within 1.32 times the cation's usual distance to its three nearest anions, and their means are over the cations. The mean bond length averages each kind of bond's median. The formation energy is from the elements' crystals and molecules, whose runs had their own cutoff and k-meshes, with no correction. The electrons' responses are plain r²SCAN's. The spectrum is of independent electrons on a finer mesh, with the empty bands raised by HSE06's shift. Tauc's line is fitted where α is 30,000 to 200,000 per cm, and no gap is given where it ends well below the cells' lowest transitions. The index is at 633 nm, from ε∞ in a finite field, with that spectrum's dispersion.", "check_against_measurements": {"summary": "Against measurements on dense films and bulk glasses of oxides and oxynitrides, this method's mean error, and its root-mean-square error in a change, were: density 1% low and 5% (45 cases); Young's modulus 18% low and 21% (29 cases); index 1% high and 3% (34 cases); dielectric constant κ 3% low and 37% (76 cases); Tauc gap 13% low and 23% (31 cases, and 1 with no value). Over amorphous materials of all sorts, they were 1% high and 2% for 50 bond lengths, and 1% high and 13% for 53 coordination numbers. No formation energy or thermal conductivity was compared.", "properties": {"density": {"bar": "met", "least_change_taken_as_resolved": "12%"}, "Young's modulus": {"bar": "missed, with an error in a change of 21% (23% among films), against a bar of 11% and 64% for predicting no change", "least_change_taken_as_resolved": "26%"}, "refractive index": {"bar": "missed, with an error in a change of 4.1% among films, against a bar of 3.5% and 19% for predicting no change", "least_change_taken_as_resolved": "7%"}, "dielectric constant κ": {"bar": "missed, with an error in a change of 37% (45% among films), against a bar of 15% and 90% for predicting no change", "least_change_taken_as_resolved": "45%"}, "Tauc gap": {"bar": "missed, with an error in a change of 23%, against a bar of 9% and 39% for predicting no change", "least_change_taken_as_resolved": "26%"}, "mean bond length": {"bar": "missed, with an error in a change of 2.7% among films, against a bar of 2% and 22% for predicting no change", "least_change_taken_as_resolved": "4%"}, "mean coordination number": {"bar": "missed, with an error in a change of 13% (15% among films), against a bar of 10% and 69% for predicting no change", "least_change_taken_as_resolved": "17%"}}}, "atoms_in_the_cell": {"Mg": 4, "N": 10, "O": 57, "Si": 34}, "density_g_per_cm3": 2.366, "youngs_modulus_gpa": 71.209, "mean_coordination": 3.974, "mean_bond_length_angstrom": 1.683, "formation_energy_ev_per_atom": -2.617, "static_dielectric_constant": 4.654, "refractive_index": 1.55, "tauc_gap_ev": 5.678, "bulk_modulus_gpa": 47.707, "shear_modulus_gpa": 28.456, "electronic_dielectric_constant": 2.37, "hse06_gap_between_levels_at_gamma_ev": 4.94, "failures": [], "structure_from_the_learned_potential": {"cubic_cell_side_angstrom": 11.429, "positions_angstrom": {"Mg": [[4.783, 3.63, 4.134], [6.2, 1.074, 5.466], [8.076, 2.707, 7.191], [5.513, 9.26, 4.526]], "N": [[0.679, 2.514, 1.606], [6.01, 10.524, 6.161], [10.557, 1.992, 11.162], [3.361, 11.305, 2.533], [2.223, 0.393, 8.944], [10.154, 6.869, 1.147], [7.355, 8.508, 4.308], [3.735, 5.93, 10.243], [4.882, 1.172, 1.152], [1.411, 6.942, 0.197]], "O": [[0.722, 7.504, 7.844], [4.602, 7.772, 5.57], [5.21, 4.022, 8.533], [2.28, 6.543, 4.981], [1.207, 5.445, 9.274], [5.451, 7.94, 0.152], [6.121, 3.92, 2.86], [4.294, 1.968, 10.152], [9.04, 0.009, 10.099], [10.631, 7.084, 9.958], [11.041, 0.999, 8.795], [9.812, 8.658, 3.225], [8.12, 0.747, 6.204], [8.395, 10.84, 3.194], [0.794, 0.913, 6.518], [11.314, 5.231, 5.437], [4.28, 3.984, 5.889], [0.324, 6.962, 3.479], [2.551, 9.131, 9.053], [7.142, 10.734, 8.368], [9.451, 1.78, 2.373], [5.96, 2.253, 6.933], [9.25, 5.946, 3.173], [6.611, 0.973, 10.497], [5.372, 8.639, 8.021], [7.638, 5.348, 1.08], [1.161, 2.088, 4.251], [5.104, 5.549, 1.104], [10.357, 5.569, 7.815], [10.632, 10.991, 1.871], [1.403, 9.628, 2.098], [8.864, 4.178, 6.191], [1.812, 2.493, 10.425], [4.554, 6.284, 7.656], [7.671, 8.751, 1.638], [2.392, 8.828, 6.438], [11.271, 9.14, 0.075], [9.885, 4.13, 1.308], [3.595, 10.523, 11.11], [8.556, 9.346, 6.546], [6.17, 3.338, 0.202], [6.935, 7.149, 6.591], [5.426, 9.985, 1.566], [3.247, 2.597, 7.885], [0.492, 10.114, 7.782], [4.584, 10.911, 8.755], [7.008, 9.839, 10.782], [5.067, 1.554, 4.012], [3.21, 2.753, 2.782], [1.104, 0.122, 0.209], [9.328, 6.896, 5.758], [6.114, 6.031, 9.952], [1.518, 10.89, 4.483], [8.778, 2.366, 8.931], [1.459, 4.546, 3.424], [10.538, 0.446, 4.402], [3.231, 8.979, 3.959]], "Si": [[5.416, 7.416, 6.967], [2.913, 1.939, 9.322], [9.15, 5.522, 1.573], [6.295, 4.463, 1.405], [8.096, 7.937, 5.726], [4.663, 3.202, 7.211], [4.255, 11.011, 1.08], [11.259, 7.48, 11.427], [0.953, 5.765, 4.37], [0.382, 10.316, 1.019], [9.784, 1.459, 9.719], [4.888, 5.485, 9.019], [10.3, 7.173, 2.834], [11.377, 6.37, 8.718], [7.714, 10.716, 6.647], [2.986, 7.948, 5.241], [6.444, 9.087, 0.664], [0.774, 0.268, 8.005], [10.366, 2.624, 1.31], [3.185, 10.554, 9.525], [5.516, 1.939, 11.208], [0.807, 1.739, 0.042], [1.511, 8.875, 7.805], [8.276, 9.188, 3.1], [2.323, 10.213, 3.278], [9.748, 0.303, 2.99], [5.112, 6.43, 11.202], [5.601, 10.203, 7.776], [1.572, 2.991, 2.976], [0.612, 0.739, 4.935], [2.097, 6.082, 10.471], [4.169, 1.401, 2.699], [7.483, 11.162, 10.008], [9.868, 5.389, 6.252]]}}, "structure_relaxed_by_dft": {"cubic_cell_side_angstrom": 11.388, "positions_angstrom": {"Mg": [[4.802, 3.607, 4.12], [6.194, 1.055, 5.424], [8.032, 2.671, 7.145], [5.485, 9.22, 4.484]], "N": [[0.668, 2.536, 1.59], [5.996, 10.479, 6.127], [10.499, 2.01, 11.121], [3.343, 11.262, 2.52], [2.213, 0.396, 8.902], [10.12, 6.884, 1.154], [7.326, 8.462, 4.286], [3.723, 5.86, 10.237], [4.881, 1.162, 1.145], [1.408, 6.922, 0.2]], "O": [[0.704, 7.462, 7.797], [4.6, 7.736, 5.548], [5.229, 3.996, 8.503], [2.282, 6.501, 4.998], [1.207, 5.41, 9.234], [5.421, 7.874, 0.23], [6.173, 3.856, 2.865], [4.271, 1.984, 10.119], [9.008, 11.374, 10.091], [10.587, 7.039, 9.916], [10.988, 0.995, 8.78], [9.798, 8.674, 3.244], [8.112, 0.743, 6.169], [8.332, 10.827, 3.186], [0.767, 0.94, 6.499], [11.274, 5.183, 5.405], [4.286, 4.008, 5.864], [0.338, 6.964, 3.491], [2.522, 9.089, 9.032], [7.128, 10.683, 8.326], [9.397, 1.809, 2.372], [5.937, 2.229, 6.891], [9.213, 5.966, 3.18], [6.573, 0.946, 10.439], [5.347, 8.607, 7.999], [7.598, 5.377, 1.083], [1.179, 2.087, 4.225], [5.063, 5.472, 1.144], [10.313, 5.51, 7.778], [10.552, 10.971, 1.827], [1.362, 9.603, 2.095], [8.817, 4.136, 6.137], [1.79, 2.512, 10.368], [4.531, 6.257, 7.654], [7.686, 8.732, 1.615], [2.398, 8.803, 6.424], [11.233, 9.127, 0.034], [9.834, 4.152, 1.311], [3.604, 10.46, 11.069], [8.547, 9.303, 6.512], [6.191, 3.321, 0.193], [6.921, 7.106, 6.581], [5.426, 9.945, 1.593], [3.233, 2.616, 7.846], [0.47, 10.076, 7.745], [4.565, 10.884, 8.714], [6.936, 9.776, 10.721], [5.039, 1.55, 4.006], [3.213, 2.762, 2.742], [1.105, 0.144, 0.201], [9.313, 6.863, 5.742], [6.1, 6.001, 9.954], [1.521, 10.853, 4.492], [8.694, 2.324, 8.896], [1.464, 4.55, 3.389], [10.502, 0.45, 4.369], [3.211, 8.938, 3.941]], "Si": [[5.402, 7.377, 6.952], [2.897, 1.946, 9.279], [9.112, 5.55, 1.578], [6.301, 4.427, 1.413], [8.072, 7.894, 5.702], [4.655, 3.198, 7.177], [4.251, 10.961, 1.081], [11.218, 7.467, 11.375], [0.959, 5.747, 4.359], [0.363, 10.297, 0.998], [9.724, 1.449, 9.692], [4.883, 5.448, 9.008], [10.276, 7.187, 2.841], [11.328, 6.324, 8.674], [7.7, 10.669, 6.612], [2.984, 7.913, 5.23], [6.428, 9.038, 0.674], [0.757, 0.272, 7.978], [10.315, 2.648, 1.305], [3.169, 10.512, 9.49], [5.507, 1.932, 11.159], [0.79, 1.758, 0.03], [1.491, 8.837, 7.774], [8.248, 9.167, 3.096], [2.303, 10.174, 3.268], [9.69, 0.322, 2.968], [5.086, 6.371, 11.208], [5.577, 10.169, 7.738], [1.579, 2.997, 2.95], [0.611, 0.749, 4.916], [2.085, 6.044, 10.442], [4.157, 1.396, 2.681], [7.453, 11.096, 9.964], [9.828, 5.345, 6.213]]}}, "run_times": ["melt and quench on the learned potential PET-MAD-S 1.6 (with VASP's single points, to correct its pressure), 6 runs (95 to 105 atoms): 3,363 to 9,855 s each on 4 vCPUs (AMD EPYC, Intel Xeon).", "r²SCAN+rVV10 relaxation in VASP, 6 runs (95 to 105 atoms): 232 to 525 s each on 16 vCPUs (AMD EPYC, Intel Xeon).", "r²SCAN response to a field in VASP, 4 runs (95 to 105 atoms): 604 to 1,524 s each on 16 vCPUs (AMD EPYC, Intel Xeon).", "r²SCAN response to a field in VASP (again, by damped steps, as the Born charges had missed their sum rule), 3 runs (95 to 103 atoms): 1,316 to 1,621 s each on 16 vCPUs (Intel Xeon).", "r²SCAN+rVV10 force constants in VASP, 4 runs (95 to 105 atoms): 512 to 694 s each on 16 vCPUs (Intel Xeon).", "r²SCAN+rVV10 elastic constants in VASP, 6 runs (95 to 105 atoms): 519 to 997 s each on 16 vCPUs (AMD EPYC, Intel Xeon).", "HSE06 levels in VASP, 4 runs (95 to 105 atoms): 119 to 170 s each on 16 vCPUs (AMD EPYC).", "r²SCAN optical spectrum in VASP, 4 runs (95 to 105 atoms): 492 to 1,409 s each on 16 vCPUs (AMD EPYC, Intel Xeon)."]}